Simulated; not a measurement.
{"formula": "C32H26O6", "space_group": "P-1", "property": "relaxed structure and formation energy", "method": {"name": "r²SCAN+rVV10", "program": "dft", "known_error": "On molecular and organic crystals with hydrogen in our tests, none with a Hubbard U, it put 14 formation energies 0.1 eV per atom below their measured enthalpies, and made volumes 5% too small, on average. Its competing phases and elements may have used any of our builds. Put on one zero, their energies agreed within 0.13 meV per atom in nine of ten, but about one magnetic run in fifty ended in another state."}, "notes": ["The hull is built from a list of measured and predicted phases of these elements, in the same method. Most of those were relaxed by a learned potential and then loosely by DFT, which in a few left the potential's cell as it was.", "The formation energy leaves out zero-point energy, which matters with so much hydrogen.", "The cohesive energy is relative to free atoms, and not to free molecules.", "An organic compound can lie far above the hull and still keep, since its bonds change only over high barriers.", "The groups are judged by their atoms' distances, and leave out bonds to metals.", "A label such as C1 counts that element's sites, in the structure's order.", "The formation energy is relative to graphite, H₂ molecules and O₂ molecules.", "Our list of phases has no other structure of this formula, so none was compared.", "In a crystal of molecules, the gap in r²SCAN+rVV10 was typically 35 to 45% narrower than by G₀W₀ in our tests."], "structure": {"cell": {"a": 7.352, "b": 8.17, "c": 10.553, "alpha": 68.69, "beta": 74.6, "gamma": 87.7}, "sites": [["C", "2i", 0.0226, 0.3403, 0.3739], ["C", "2i", 0.0375, 0.2928, 0.5103], ["C", "2i", 0.1192, 0.2523, 0.2873], ["C", "2i", 0.156, 0.1606, 0.5595], ["C", "2i", 0.1661, 0.1066, 0.7068], ["C", "2i", 0.1841, 0.8432, 0.914], ["C", "2i", 0.2325, 0.1166, 0.338], ["C", "2i", 0.2286, 0.6705, 0.9711], ["C", "2i", 0.2365, 0.9307, 0.7674], ["C", "2i", 0.2574, 0.0739, 0.4735], ["C", "2i", 0.3111, 0.0592, 0.1248], ["C", "2i", 0.3265, 0.5841, 0.8838], ["C", "2i", 0.3376, 0.8479, 0.6779], ["C", "2i", 0.3817, 0.6722, 0.7375], ["C", "2i", 0.399, 0.9466, 0.5218], ["C", "2i", 0.475, 0.5797, 0.2994], ["H", "2i", 0.0418, 0.6458, 0.4188], ["H", "2i", 0.0661, 0.5548, 0.6665], ["H", "2i", 0.1006, 0.2873, 0.1824], ["H", "2i", 0.1028, 0.9079, 0.9816], ["H", "2i", 0.1656, 0.0694, 0.1175], ["H", "2i", 0.1836, 0.6006, 0.0844], ["H", "2i", 0.394, 0.1824, 0.0552], ["H", "2i", 0.3574, 0.448, 0.9299], ["H", "2i", 0.3715, 0.9516, 0.0936], ["H", "2i", 0.3769, 0.5886, 0.2355], ["H", "2i", 0.4043, 0.612, 0.3911], ["H", "2i", 0.4225, 0.8549, 0.4664], ["H", "2i", 0.4005, 0.3302, 0.7628], ["O", "2i", 0.1051, 0.1963, 0.779], ["O", "2i", 0.322, 0.0163, 0.2654], ["O", "2i", 0.4726, 0.5969, 0.6452]], "relaxed_in": "r²SCAN+rVV10", "before_relaxation": {"source": "a measured one from the Crystallography Open Database", "space_group": "P-1", "cell": {"a": 7.585, "b": 8.443, "c": 10.631, "alpha": 67.8, "beta": 74.19, "gamma": 85.33}, "sites": [["C", "2i", 0.014, 0.3285, 0.3864], ["C", "2i", 0.0392, 0.2847, 0.5183], ["C", "2i", 0.1066, 0.2462, 0.2993], ["C", "2i", 0.1614, 0.1581, 0.5631], ["C", "2i", 0.1803, 0.1023, 0.7085], ["C", "2i", 0.1955, 0.8351, 0.9128], ["C", "2i", 0.2278, 0.1191, 0.3433], ["C", "2i", 0.2392, 0.6692, 0.9655], ["C", "2i", 0.2466, 0.9268, 0.7669], ["C", "2i", 0.2615, 0.0762, 0.475], ["C", "2i", 0.3021, 0.0634, 0.1303], ["C", "2i", 0.3347, 0.5872, 0.8767], ["C", "2i", 0.3461, 0.8482, 0.6761], ["C", "2i", 0.3887, 0.6767, 0.7328], ["C", "2i", 0.4049, 0.951, 0.5203], ["C", "2i", 0.468, 0.5676, 0.3113], ["H", "2i", 0.0254, 0.6604, 0.4226], ["H", "2i", 0.0664, 0.5853, 0.6443], ["H", "2i", 0.0876, 0.2761, 0.2104], ["H", "2i", 0.1315, 0.8887, 0.9731], ["H", "2i", 0.1759, 0.0481, 0.1355], ["H", "2i", 0.205, 0.609, 0.0622], ["H", "2i", 0.3409, 0.1798, 0.0725], ["H", "2i", 0.3622, 0.4722, 0.914], ["H", "2i", 0.3761, 0.9879, 0.09], ["H", "2i", 0.388, 0.5804, 0.2521], ["H", "2i", 0.4052, 0.5997, 0.3893], ["H", "2i", 0.4214, 0.8721, 0.4702], ["H", "2i", 0.4249, 0.3602, 0.742], ["O", "2i", 0.1289, 0.1898, 0.7807], ["O", "2i", 0.3217, 0.026, 0.2665], ["O", "2i", 0.4793, 0.6055, 0.6378]]}}, "values": {"formation_energy_eV_per_atom": -0.156, "energy_above_hull_meV_per_atom": 215, "cohesive_energy_eV_per_atom": 5.23, "band_gap_eV": 2.21, "gap_is_direct": false, "least_direct_gap_eV": 2.23, "density_g_per_cm3": 1.48, "volume_Å3_per_atom": 8.88, "magnetic_order": "none", "covalent_groups_of_non_metals_per_formula_unit": {"C32H26O6": 1}, "dimensions_of_bonding": 0, "is_polar": false, "nearest_neighbours_Å": {"C–H": 1.08, "C–O": 1.23, "C–C": 1.38}, "neighbours": {"C1, C2, C3, C6, C8 and C12": "1 H at 1.08 to 1.09 Å and 2 C at 1.38 to 1.40 Å (C–C–C 119 to 121°)", "C4, C9, C10 and C13": "3 C at 1.40 to 1.50 Å", "C5, C7 and C14": "1 O at 1.23 to 1.36 Å and 2 C at 1.39 to 1.48 Å", "C11 and C16": "3 H at 1.09 Å and 1 O at 1.42 to 1.43 Å", "C15": "1 H at 1.09 Å and 3 C (1 at 1.49, 1 at 1.50 and 1 at 1.62 Å)", "H1, H2, H3, H4, H5, H6, H7, H8, H9, H10, H11, H12 and H13": "1 C at 1.08 to 1.09 Å", "O1": "1 C at 1.23 Å", "O2 and O3": "2 C at 1.35 to 1.43 Å (118° apart)"}, "lowest_mixture_of_other_formulas": [{"formula": "C", "share_of_atoms": 0.445}, {"formula": "H2O", "space_group": "R-3", "share_of_atoms": 0.281, "formation_energy_eV_per_atom": -1.067, "structure_is_from": "the Materials Project"}, {"formula": "CH4", "space_group": "I-43m", "share_of_atoms": 0.273, "formation_energy_eV_per_atom": -0.258, "structure_is_from": "the Materials Project"}], "energy_above_that_mixture_meV_per_atom": 215}, "measured": ["Measured at an unlisted temperature: a = 7.585 Å, b = 8.443 Å, c = 10.631 Å, α = 67.80°, β = 74.19° and γ = 85.33° (Shi et al., Acta Crystallographica E, 2004; COD 2204656). The relaxed volume is 6.3% smaller. In the measured cell, the relaxed fractional coordinates put every atom but H within 0.19 Å of its measured place, and every H within 0.40 Å. A measured place of H is often rough, above all where it was found with X-rays, which hardly see H and put it too near the atom that it is bonded to."], "notes_on_the_results": {"notes": ["DFT reaches this structure both by itself and after a learned potential has taken the relaxation's first steps. No distortion of lower symmetry was looked for, except any that an order of spins or orbitals brings, so the crystal may be unstable against one.", "Its volume ends 6% smaller than in the measured structure from which it began. The calculation leaves out thermal and zero-point expansion.", "The strongest bonds, judged by their lengths, form separate C₃₂H₂₆O₆ groups, and the shortest contact between those is H–H at 2.14 Å. Between atoms other than H it is C–O at 3.28 Å.", "No moments survive from a start with parallel spins.", "The band gap is indirect, from the zone-boundary point k = (0.5, 0, 0) to the zone-boundary point k = (0.5, 0, 0.5). The least direct gap lies at the zone-boundary point k = (0.5, 0, 0.5). Here k is in the reciprocal axes of the conventional cell."]}, "run_times": {"relaxation_and_ground_state": ["The learned potential PET-MAD, first guess at the structure, which DFT may not use (64 atoms): 33 s on 4 vCPUs (Intel Xeon).", "r²SCAN+rVV10 single point, 2 runs (64 atoms, 18 k-points, spin-polarised): 8 to 24 s each on 16 vCPUs.", "r²SCAN+rVV10 relaxation, 4 runs (64 atoms): from 8 s (18 k-points, 2 steps) to 40 s (18 k-points, 12 steps) on 16 vCPUs, summing to 1.9 min.", "r²SCAN+rVV10 single point with band energies, 3 runs (64 atoms, 18 k-points): from 9 s (bands at 45 k-points) to 33 s (bands at 30 k-points) on 16 vCPUs, summing to 63 s.", "Together these used 58 vCPU-minutes."]}}